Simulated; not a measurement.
{"formula": "ScZn5", "space_group": "P6/mmm", "property": "optical response and colour of a metal", "method": {"name": "r²SCAN", "program": "dft", "known_error": "In our tests on 21 metals, its reflectance near 633 nm missed the measured one by 4 percentage points in the median, but by 19 to 28 in copper, TiN and AuAl₂, and in an earlier test by 38 in VN."}, "notes": ["The spectrum is that of independent particles, without local fields or spin–orbit coupling. The free electrons' damping isn't calculated, but taken as 0.1 eV. The transitions between bands are smeared by 0.1 eV, and their lifetimes, which would smooth peaks and dips, are left out.", "A reflectance is a flat surface's at normal incidence, and the colour is that of its mirror reflection in daylight. They and ε are means over polarisations. The film is free-standing and has that mean ε, and the sunlight is AM1.5G. The sphere is far smaller than the wavelength, and a value for a range is a mean over photon energy. The dip is the lowest clear local minimum from 390 to 750 nm, and its place is only rough.", "The lowest plasmon is taken as the first energy at which ε₁ rises through zero with an ε₂ under 2, or under 5 if that zero is sharp. The strongest peak of energy loss can lie far higher. Over 8 eV ε₁ often grazes zero, so the plasmon can be many eV wide, and another zero could have counted. Its energy hasn't been tested against measurement."], "caution": "The crystal's structure or ground state is in some doubt; see the notes after the results.", "values": {"unscreened_plasma_energy_of_free_electrons_eV": 5.29, "least_unscreened_plasma_energy_over_polarisations_eV": 5.05, "polarisation_of_plasmon_and_onset": "along c", "lowest_plasmon_eV": 12.89, "interband_onset_eV": null, "reflectance_percent": {"450 nm": 50, "550 nm": 52, "633 nm": 51, "650 nm": 51}, "permittivity_at_633_nm": {"ε1": 3.4, "ε2": 20}, "dip_in_reflectance": {"wavelength_nm": 440, "reflectance_percent": 49}, "interband_ε2": {"0.5 eV": 26, "0.75 eV": 19, "1 eV": 20, "1.25 eV": 22, "1.5 eV": 23, "2 eV": 19, "3 eV": 19, "5 eV": 6.5}, "colour_CIELAB": {"L*": 77, "a*": 0, "b*": 2, "C*": 2}, "sunlight_absorbed_by_an_opaque_piece_percent": 43, "daylight_through_a_10_nm_film_percent": 23, "width_of_hyperbolic_range_eV": 0.0, "absorption_of_a_small_sphere_in_water_um2_per_um3": {"400 to 700 nm": 12, "700 to 1350 nm": 6.2}, "mean_interband_ε2_from_800_to_2500_nm": 21}, "structure": {"cell": {"a": 5.127, "c": 4.113}, "sites": [["Sc", "1a", 0, 0, 0], ["Zn", "2c", "1/3", "2/3", 0], ["Zn", "3g", 0.5, 0, 0.5]], "relaxed_in": "r²SCAN", "starting_structure": "a calculated one from the Open Quantum Materials Database"}, "ground_state": {"method": "r²SCAN", "program": "dft", "energy_above_hull_meV_per_atom": 24, "magnetic_order": "none"}, "notes_on_the_results": {"notes": ["The free electrons' plasma energy is 5.29 eV (5.0 across c and 5.8 along c). The plasmon is given for light polarised along c, where the crystal conducts best. That polarisation's ε₁ first rises through zero at 1.12 eV, but with an ε₂ of 23 that is too damped to count as a plasmon. The lowest zero that is sharp, or has little loss, is the plasmon at 12.89 eV.", "Up to 8 eV, the mean ε₂ of the transitions between bands has a local peak of 24 at 3.5 eV. For light polarised along c, the ε₂ of the transitions between bands is already over 1 at 0.3 eV, the lowest energy that is looked at, so no onset is given. A clear window, in which it stays under 1 just above the plasmon, is looked for only where the plasmon lies under 5 eV.", "At 633 nm, by axis, ε is 6.1 + 18i across c and −2.0 + 22i along c. Depending on the polarisation, it reflects 48% across c and 57% along c, a contrast of 9 points.", "The absorption of a small sphere of it in water has no strong, clear peak between 0.5 and 5 eV, but rises to 46 μm² per μm³ by 5 eV. The sphere's plasmon needs ε₁ near −3.5 and a small ε₂.", "From 1.60 eV to 2.39 eV, ε₁ is negative for one polarisation and positive for another, and that is the widest of several such stretches. But to count as hyperbolic it has to be larger in size than ε₂ in both, and no such range is 0.05 eV wide. Within that stretch it comes nearest at 1.76 eV, where ε is 3.5 + 18i across c and −3.6 + 26i along c.", "The remaining notes are on the crystal's structure and ground state.", "Another structure of this formula, one built by analogy with a form of LuZn₅, in space group P6_3/mmc, lies 6 meV per atom below the crystal."]}, "run_times": {"this_property": ["r²SCAN single point with independent-particle optics (6 atoms, 891 k-points, 71 bands, k·p interpolation between the k-points): 30 s on 4 vCPUs (AMD EPYC)."]}}